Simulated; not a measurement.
{"title": "Selective deposition: binding and first reactions of Ru(tmm)(CO)₃ [tricarbonyl(trimethylenemethane)ruthenium] on W(110), with half a layer of O in threefold hollows (2×1)", "notation": "A star marks what is bound to the surface. tmm is trimethylenemethane and CO is carbonyl.", "series": [{"series": "Selective deposition: Ru(tmm)(CO)₃ [tricarbonyl(trimethylenemethane)ruthenium] on each surface", "what_changes": "the surface"}, {"series": "Selective deposition: each precursor on W(110), with half a layer of O in threefold hollows (2×1)", "what_changes": "the precursor"}], "method": {"slab": "The slab was cut from the bulk crystal, with 4 atomic layers. The lowest 2 are held at the bulk's places. For this record DFT relaxed all but the 32 held atoms of the slab's 72 (W₆₄O₈), in a periodic cell of 10.95 by 10.95 Å at 109° (1.13 nm²) that is 27.5 Å high.", "dft": "Plane-wave PAW DFT, with a cutoff of 540 eV (around which the plane waves fade out), a 3×3 mesh of k-points centred on Γ, Gaussian smearing of 0.2 eV and a dipole correction. Each gas is one molecule in a box, at the same cutoff. Structures were converged on r²SCAN+rVV10's own forces, to 0.03 eV/Å unless a doubt says otherwise, by our optimiser, in which a learned potential only chooses the next point. Each energy is then a single point with a search for lower electronic states, magnetic ones included. The values in optB88-vdW, rev-vdW-DF2 and RPBE are such single points on r²SCAN+rVV10's structures, and not those methods' own minima or saddles. RPBE has no dispersion term, so can put a state that dispersion binds, as it does a large adsorbed molecule, far too high.", "search_for_poses": "Poses of the whole molecule were proposed by the learned potential PET-MAD-S 1.6.0 and another learned potential, from 240 starts and by brief heating. DFT relaxed 7 of the lowest. The bound state is the lowest that stayed whole, of those and of the reactions' own starts, and a lower one may exist.", "search_for_reactions": "The sorts of reaction were chosen by rule, from the molecule's groups and the face's sites. Each was searched with the potential PET-MAD (PET-MAD-S 1.6, learned from r²SCAN without spin), with D3(BJ) added, from many docked starts at a few sites of each kind and from the lowest poses, by climbing from half-made bonds and by driving them. DFT followed the likeliest paths of the likeliest sorts, going by their tops and by how firmly their products are held. A product is its own path's, and a lower one may lie at another site. A saddle has a negative curvature in DFT, and was followed down on both sides. No barrier was searched for between the gas, the bound state and a path's own start. A lower path, or another reaction altogether, may exist.", "warnings": "The optimiser's points go through the program's interface for dynamics, which can warn of a trajectory's energy whenever the search jumps to an unrelated structure. A real change of electronic state at a given structure shows against its single point, and is then listed as a doubt.", "states": "All of these are r²SCAN+rVV10's, unless a key names another method. An atom's number is its place in the cell, and a bonded neighbour is any atom within about 1.3 times the sum of the covalent radii, which at a saddle can be a mere contact. Energies count from the surface before the step, with any arriving gas far away. An imaginary wavenumber is from DFT's curvature along a direction that the optimiser's model gave, so its size is a lower limit. Atoms' moments are Hirshfeld's. Where a molecule has no bound empty level, its LUMO is a state of its box. A d band's centre is taken from 10 eV below the Fermi level to 5 eV above. The dipole is the whole cell's, and is positive where its positive end is on top. Lists of vibrations hold the other atoms still, and so can give a smaller imaginary one. Positions are those of the molecule and the atoms that hold it, with the vacuum along +z."}, "known_errors": ["This method's transition states missed our check against measurements: r²SCAN+rVV10 put 18 of 19, mostly of small molecules on silicon and metals, lower against the gas than experiments do, and was off by 0.38 eV on average (76% of their mean size, or 3.7 decades in a rate at 250 °C), and rev-vdW-DF2 by 0.30 eV (59%). A second check judged r²SCAN+rVV10's mean errors by pass marks that we fixed beforehand. Its measurements are mostly of small molecules, and its desorptions mostly of weakly bound ones, near 200 K. The 55 free-energy barriers to desorption from metals were 22% off, mostly too high, which passes, but is no better than guessing one value for all (rev-vdW-DF2 was 30% off, mostly too low, and misses). Without Au and Ag r²SCAN+rVV10's error is 32%, which would miss. The 31 on bare oxides and graphite were 18% off, which passes (rev-vdW-DF2 was 29% off, and misses). The 20 prefactors of desorption were 1.5 decades off, mostly too high, which only just passes, but is no better than guessing one value for all. The 16 free-energy barriers to a first reaction on metals were 26% off, mostly too low, which misses (rev-vdW-DF2 was 26% off, mostly too low, and misses). The 14 free-energy barriers to a layer's decomposition on metals were 51% off, mostly too high, which misses, and is no better than guessing one value for all (rev-vdW-DF2 was 50% off, and misses). The worst was four times too high, in a perfect layer that left its fragments no free site, and 3 more layers gave no value. The 10 chances that a precursor reacts at a collision were 4.2 decades off, too high in 8, which misses, and is no better than guessing one value for all (rev-vdW-DF2 was 4.0 decades off, too high in 8, and misses). About half of those references are our estimates from the dose that saturates a face, whereas the calculation is for its best site. The 12 chances that H₂ or CH₄ reacts at a collision with a metal were 1.6 decades off, too high in 12, which passes (rev-vdW-DF2 was 1.0 decades off, too high in 10, and passes). The 43 full layers' densities were 27% off, which misses. On metals the outcome was right for 42 of 43 molecules that react on heating, and 18 of 27 that leave whole, which misses. Another 5 of its slowest cases hadn't ended. No rate was checked for a precursor of Mo, Ru or Hf, on a native oxide, or for any precursor on a layer.", "In r²SCAN+rVV10, 39 bound states moved by 0.02 eV on average (1% of the binding), and by 0.2 eV at most. The tops of 34 fastest reactions moved by 0.11 eV (11% of the barrier): four were lower by 0.1 to 0.5 eV, and three were higher, the worst by 0.8 and 1.2 eV. Once a slower reaction's top fell by 0.5 eV, which made it the fastest. Both searches share their potentials and their rules for sites, so they can miss the same path.", "Outside the rates, energies are electronic ones, extrapolated to no smearing, with no zero-point, thermal or entropy terms and no spin–orbit coupling. They hold for this slab and coverage, and the slab's size wasn't varied for this case.", "The face is one ideal slab, without steps, defects or impurities other than any that its description names, and it carries one such molecule in each cell.", "These are calculated steps on ideal slabs, and no forecast of whether or where a film grows, even where the methods agree. A rule that we built on such steps called 22 of 50 published cases of selective deposition rightly (44%), where always saying “no selectivity” gets 25."], "doubts": ["Some of these results are doubtful; see the notes after them."], "binding": {"value": {"quantity": "adsorption energy, which is negative where it binds. With its sign turned it's the barrier to desorption, if none lies in the way of adsorption", "eV": {"r²SCAN+rVV10": -1.16, "optB88-vdW": -0.75, "rev-vdW-DF2": -0.77, "RPBE": 1.39}, "agreement": "The slab's 3 methods with dispersion agree on the sign, and span 0.41 eV, or 35% of r²SCAN+rVV10's value. RPBE, without dispersion, has the opposite sign to r²SCAN+rVV10."}, "relaxed_poses_above_the_lowest_in_r²SCAN+rVV10_eV": "0.00, 0.13 (it reacted), 0.43, 0.63, 0.68, 0.74, 0.90. These are the relaxations' own energies, before any search for a lower magnetic state.", "held_by": "3 bonds between its C and the face's W, 3 bonds between its O and the face's W and 1 bond between its Ru and the face's W", "shortest_distances_Å": {"its C to the face's W": 2.18, "its O to the face's W": 2.1, "its Ru to the face's W": 3.07}, "its_most_stretched_bond": "C–O, by 21%", "states": {"the surface alone": {"bonded_neighbours_Å": {"W49": "O65 2.04, 10 W at 2.63 to 3.20", "W50": "O66 2.04, 10 W at 2.63 to 3.20"}, "bader_charges_e": {"W49": 0.38, "W50": 0.38}, "work_function_eV": 5.13, "d_band_centres_from_the_fermi_level_eV": {"W49": -0.55, "W50": -0.55}, "dipole_e_Å": 0.0}, "the free molecule": {"bonded_neighbours_Å": {"Ru73": "C86 1.91, C84 1.91, C88 1.91, C75 2.08, C74 2.24, C77 2.24, C76 2.24", "C86": "O87 1.14, Ru73 1.91", "O87": "C86 1.14"}, "bader_charges_e": {"Ru73": 0.9, "C86": 1.01, "O87": -1.19}, "homo_lumo_gap_eV": {"r²SCAN+rVV10": 5.03}}, "the bound molecule": {"bonded_neighbours_Å": {"W49": "O65 2.13, C86 2.18, 10 W at 2.65 to 3.33, Ru73 3.07", "W50": "O66 2.09, O87 2.10, C86 2.34, 10 W at 2.63 to 3.29", "Ru73": "C88 1.87, C84 1.92, C86 2.08, C75 2.09, C76 2.24, C74 2.25, C77 2.28, W49 3.07", "C86": "O87 1.38, Ru73 2.08, W49 2.18, W61 2.25, W50 2.34", "O87": "C86 1.38, W50 2.10, W62 2.20"}, "bader_charges_e": {"W49": 0.77, "W50": 0.74, "Ru73": 0.88, "C86": -0.23, "O87": -1.11, "sum over the atoms from the gas": -1.36}, "work_function_eV": 4.8, "dipole_e_Å": 0.19}}, "vibrations": {"method": "r²SCAN+rVV10, harmonic, with imaginary wavenumbers written as negative", "moving_atoms": "C7H6O3Ru", "zero_point_energy_less_the_reactants_eV": -0.02, "wavenumbers_per_cm": [3236, 3228, 3222, 3134, 3128, 3125, 2053, 1714, 1507, 1497, 1493, 1380, 1371, 1053, 1048, 995, 977, 969, 929, 906, 901, 828, 815, 783, 764, 592, 532, 518, 498, 476, 457, 444, 439, 433, 423, 400, 377, 371, 342, 317, 285, 215, 170, 142, 122, 108, 103, 92, 59, 56, 39]}, "positions_Å": "W49 3.50 5.23 12.86; W50 2.68 7.83 12.67; W52 4.45 2.64 12.78; W61 0.86 5.08 12.72; W62 0.05 7.72 12.76; Ru73 2.87 5.13 15.86; C74 1.66 6.38 17.29; C75 1.54 4.97 17.47; C76 2.73 4.32 17.94; C77 0.84 4.28 16.44; H78 0.87 6.92 16.78; H79 2.27 6.95 17.99; H80 2.75 3.24 17.97; H81 3.37 4.84 18.65; H82 0.81 3.20 16.45; H83 0.02 4.78 15.94; C84 4.43 6.16 16.31; O85 5.31 6.73 16.75; C86 2.11 6.19 14.24; O87 1.52 7.43 14.38; C88 3.61 3.56 15.17; O89 4.01 2.44 15.04"}, "reactions": [{"sort": "scission of its Ru–tmm bond", "equation": "Ru(tmm)(CO)₃ → Ru(CO)₃* + tmm*", "reacting_bonds": {"where_the_path's_search_began": "with the molecule's Ru brought to a W atom bonded to two O and ten W, and its C to a W atom bonded to one O and ten W", "bonds_to_break": ["Ru73–C74", "Ru73–C75", "Ru73–C76", "Ru73–C77"], "pairs_that_the_search_drew_together": ["Ru73–W53", "C75–W49"]}, "outcome": "Three saddles were found on the path. The product has a lower form, which a learned potential found and DFT relaxed, and the way to it wasn't calculated. The reaction energy is that form's.", "doubts": ["Some of these results are doubtful; see the notes after them."], "values": [{"quantity": "barrier, from the bound molecule to the highest saddle", "eV": {"r²SCAN+rVV10": 1.17, "optB88-vdW": 0.84, "rev-vdW-DF2": 0.99, "RPBE": 0.77}, "agreement": "The slab's 3 methods with dispersion span 0.33 eV, or 28% of r²SCAN+rVV10's value."}, {"quantity": "energy of the highest saddle, from the reactants apart", "eV": {"r²SCAN+rVV10": 0.01, "optB88-vdW": 0.09, "rev-vdW-DF2": 0.22, "RPBE": 2.16}, "agreement": "The slab's 3 methods with dispersion agree on the sign, and span 0.21 eV."}, {"quantity": "reaction energy with all the products on the surface, from the reactants apart", "eV": {"r²SCAN+rVV10": -2.47, "optB88-vdW": -1.99, "rev-vdW-DF2": -1.96, "RPBE": 0.28}, "agreement": "The slab's 3 methods with dispersion agree on the sign, and span 0.51 eV, or 21% of r²SCAN+rVV10's value. RPBE, without dispersion, has the opposite sign to r²SCAN+rVV10."}], "notes": ["Where two minima follow each other on the path, the saddle between them wasn't located. They can differ in conformation or in bonding."], "states": [{"state": "the path's start", "is": "a minimum", "energy_eV": -0.69, "lengths_Å": {"Ru73–C74": 2.25, "Ru73–C75": 2.08, "Ru73–C76": 2.24, "Ru73–C77": 2.27, "Ru73–W53": 6.37, "C75–W49": 3.43}, "bonded_neighbours_Å": {"W49": "O65 2.05, 10 W at 2.63 to 3.20", "W53": "O65 2.04, O68 2.07, 10 W at 2.62 to 3.19", "Ru73": "C84 1.91, C88 1.91, C86 1.92, C75 2.08, C76 2.24, C74 2.25, C77 2.27", "C74": "H78 1.08, H79 1.08, C75 1.43, Ru73 2.25", "C75": "C76 1.43, C74 1.43, C77 1.44, Ru73 2.08", "C76": "H80 1.08, H81 1.08, C75 1.43, Ru73 2.24", "C77": "H83 1.08, H82 1.08, C75 1.44, Ru73 2.27"}, "bader_charges_e": {"W49": 0.41, "W53": 0.65, "Ru73": 0.9, "C74": -0.17, "C75": -0.1, "C76": -0.14, "C77": -0.21, "sum over the atoms from the gas": 0.04}, "work_function_eV": 5.15, "dipole_e_Å": -0.02}, {"state": "saddle 1", "is": "a saddle", "energy_eV": 0.01, "lengths_Å": {"Ru73–C74": 2.27, "Ru73–C75": 2.18, "Ru73–C76": 2.25, "Ru73–C77": 2.93, "Ru73–W53": 4.81, "C75–W49": 3.33}, "imaginary_wavenumber_per_cm": 46, "bonded_neighbours_Å": {"W49": "O65 2.09, C77 2.25, 10 W at 2.62 to 3.27", "W53": "O65 2.03, O68 2.08, 10 W at 2.63 to 3.18", "Ru73": "C84 1.85, C88 1.92, C86 1.93, C75 2.18, C76 2.25, C74 2.27", "C74": "H78 1.08, H79 1.08, C75 1.42, Ru73 2.27", "C75": "C76 1.41, C74 1.42, C77 1.52, Ru73 2.18", "C76": "H80 1.08, H81 1.08, C75 1.41, Ru73 2.25", "C77": "H82 1.11, H83 1.12, C75 1.52, W49 2.25, W61 2.59"}, "bader_charges_e": {"W49": 0.65, "W53": 0.64, "Ru73": 0.89, "C74": -0.15, "C75": -0.07, "C76": -0.16, "C77": -0.4, "sum over the atoms from the gas": -0.14}, "moments_muB": {"cell": 0.42, "W49": -0.01, "W53": 0.0, "Ru73": 0.22, "C74": 0.0, "C75": 0.03, "C76": -0.01, "C77": 0.01}, "work_function_eV": 4.49, "dipole_e_Å": 0.39, "other_bonds_since_the_reactants": "W61–C77 formed"}, {"state": "intermediate 1", "is": "a minimum", "energy_eV": -0.84, "lengths_Å": {"Ru73–C74": 2.28, "Ru73–C75": 2.3, "Ru73–C76": 2.24, "Ru73–C77": 3.36, "Ru73–W53": 3.67, "C75–W49": 3.27}, "bonded_neighbours_Å": {"W49": "O65 2.18, C77 2.30, 10 W at 2.64 to 3.27", "W53": "O65 2.04, O68 2.10, 10 W at 2.61 to 3.18", "Ru73": "C84 1.85, C88 1.94, C86 1.95, C76 2.24, C74 2.28, C75 2.30, O65 2.16", "C74": "H78 1.08, H79 1.08, C75 1.41, Ru73 2.28", "C75": "C74 1.41, C76 1.42, C77 1.50, Ru73 2.30", "C76": "H81 1.08, H80 1.09, C75 1.42, Ru73 2.24", "C77": "H82 1.11, H83 1.13, C75 1.50, W49 2.30, W50 2.60"}, "bader_charges_e": {"W49": 0.54, "W53": 0.59, "Ru73": 1.05, "C74": -0.15, "C75": -0.03, "C76": -0.16, "C77": -0.39, "sum over the atoms from the gas": 0.12}, "work_function_eV": 3.98, "dipole_e_Å": 0.71, "other_bonds_since_the_reactants": "W49–C77, W50–C77, W50–H83 and O65–Ru73 formed"}, {"state": "saddle 2", "is": "a saddle", "energy_eV": -0.12, "lengths_Å": {"Ru73–C74": 2.2, "Ru73–C75": 2.89, "Ru73–C76": 3.44, "Ru73–C77": 3.85, "Ru73–W53": 3.39, "C75–W49": 3.15}, "imaginary_wavenumber_per_cm": 50, "bonded_neighbours_Å": {"W49": "O65 2.09, C77 2.33, 10 W at 2.62 to 3.25", "W53": "O65 2.01, O68 2.09, 10 W at 2.62 to 3.17", "Ru73": "C84 1.85, C86 1.86, C88 1.96, C74 2.20, O65 2.16, W54 3.26", "C74": "H78 1.09, H79 1.09, C75 1.48, Ru73 2.20", "C75": "C76 1.35, C74 1.48, C77 1.51", "C76": "H81 1.08, H80 1.08, C75 1.35", "C77": "H82 1.11, H83 1.13, C75 1.51, W49 2.33, W50 2.56, W61 2.62"}, "bader_charges_e": {"W49": 0.59, "W53": 0.63, "Ru73": 0.9, "C74": -0.16, "C75": -0.01, "C76": -0.05, "C77": -0.43, "sum over the atoms from the gas": -0.28}, "work_function_eV": 4.9, "dipole_e_Å": 0.13, "other_bonds_since_the_reactants": "W50–C77, W50–H83, W54–Ru73, W61–C77 and O65–Ru73 formed"}, {"state": "intermediate 2", "is": "a minimum", "energy_eV": -0.61, "lengths_Å": {"Ru73–C74": 2.26, "Ru73–C75": 3.1, "Ru73–C76": 3.83, "Ru73–C77": 3.96, "Ru73–W53": 3.24, "C75–W49": 3.15}, "other_bonds_since_the_reactants": "W49–C77, W50–C77, W50–H83, W53–C88, W54–Ru73, W57–C88, W57–O89, W58–Ru73 and 2 more formed"}, {"state": "saddle 3", "is": "a saddle", "energy_eV": -0.55, "lengths_Å": {"Ru73–C74": 2.24, "Ru73–C75": 3.1, "Ru73–C76": 3.83, "Ru73–C77": 3.95, "Ru73–W53": 3.19, "C75–W49": 3.03}, "imaginary_wavenumber_per_cm": 42, "bonded_neighbours_Å": {"W49": "O65 2.07, C77 2.34, 10 W at 2.61 to 3.26", "W53": "O65 2.01, O68 2.10, C88 2.35, 10 W at 2.67 to 3.15, Ru73 3.19", "Ru73": "C86 1.85, C84 1.86, C88 2.07, C74 2.24, O65 2.10, W54 2.94, W53 3.19, W58 3.25", "C74": "H79 1.09, H78 1.09, C75 1.48, Ru73 2.24", "C75": "C76 1.35, C74 1.48, C77 1.51", "C76": "H81 1.08, H80 1.08, C75 1.35", "C77": "H82 1.10, H83 1.12, C75 1.51, W49 2.34, W50 2.60, W61 2.66"}, "bader_charges_e": {"W49": 0.58, "W53": 0.78, "Ru73": 0.84, "C74": -0.14, "C75": 0.0, "C76": -0.06, "C77": -0.43, "sum over the atoms from the gas": -0.96}, "work_function_eV": 5.11, "dipole_e_Å": -0.01, "other_bonds_since_the_reactants": "W50–C77, W53–C88, W54–Ru73, W57–C88, W57–O89, W58–Ru73, W58–C88, W61–C77 and 1 more formed"}, {"state": "intermediate 3", "is": "a minimum", "energy_eV": -1.29, "lengths_Å": {"Ru73–C74": 2.32, "Ru73–C75": 3.3, "Ru73–C76": 4.44, "Ru73–C77": 3.81, "Ru73–W53": 3.01, "C75–W49": 2.66}, "bonded_neighbours_Å": {"W49": "O65 2.07, C77 2.39, C75 2.66, 10 W at 2.57 to 3.35", "W53": "O65 2.04, O68 2.09, C88 2.28, 10 W at 2.66 to 3.19, Ru73 3.01", "Ru73": "C84 1.86, C86 1.92, C88 2.03, C74 2.32, O65 2.05, W53 3.01, W54 3.02", "C74": "H79 1.09, H78 1.09, C75 1.44, Ru73 2.32", "C75": "C77 1.44, C74 1.44, C76 1.47, W49 2.66", "C76": "H81 1.09, H80 1.10, C75 1.47, W52 2.35, W64 2.65", "C77": "H83 1.09, H82 1.09, C75 1.44, W49 2.39"}, "bader_charges_e": {"W49": 0.54, "W53": 0.8, "Ru73": 0.8, "C74": -0.13, "C75": -0.04, "C76": -0.35, "C77": -0.3, "sum over the atoms from the gas": -1.01}, "work_function_eV": 4.91, "dipole_e_Å": 0.12, "other_bonds_since_the_reactants": "W49–C77, W52–C76, W53–C88, W54–Ru73, W57–C88, W57–O89, W64–C76 and O65–Ru73 formed"}, {"state": "the path's end", "is": "a minimum", "energy_eV": -1.8, "lengths_Å": {"Ru73–C74": 3.73, "Ru73–C75": 4.28, "Ru73–C76": 5.28, "Ru73–C77": 4.52, "Ru73–W53": 3.0, "C75–W49": 2.78}, "bonded_neighbours_Å": {"W49": "O65 2.09, C77 2.31, 10 W at 2.60 to 3.23", "W53": "O65 2.08, O68 2.11, C88 2.33, 10 W at 2.65 to 3.19, Ru73 3.00", "Ru73": "C86 1.86, C84 1.90, C88 1.91, O65 2.16, W54 2.81, W58 2.99, W53 3.00", "C74": "H78 1.08, H79 1.08, C75 1.34", "C75": "C74 1.34, C76 1.49, C77 1.49", "C76": "H81 1.10, H80 1.10, C75 1.49, W52 2.31, W64 2.44", "C77": "H83 1.09, H82 1.10, C75 1.49, W49 2.31, W61 2.47"}, "bader_charges_e": {"W49": 0.6, "W53": 0.77, "Ru73": 0.65, "C74": -0.02, "C75": -0.04, "C76": -0.44, "C77": -0.42, "sum over the atoms from the gas": -1.05}, "work_function_eV": 5.02, "dipole_e_Å": 0.05, "other_bonds_since_the_reactants": "W49–C77, W52–C76, W53–C88, W54–Ru73, W57–C88, W57–O89, W58–Ru73, W61–C77 and 2 more formed"}, {"state": "the settled product", "bonded_neighbours_Å": {"W49": "O65 2.16, C77 2.28, 10 W at 2.61 to 3.25", "W53": "O65 2.03, O68 2.09, 10 W at 2.65 to 3.25, Ru73 2.78", "Ru73": "C86 1.86, C84 1.92, C88 1.94, O65 2.18, W53 2.78, W58 2.83, W54 2.95, W57 3.27", "C74": "H79 1.08, H78 1.08, C75 1.34", "C75": "C74 1.34, C76 1.49, C77 1.50", "C76": "H81 1.10, H80 1.10, C75 1.49, W52 2.32, W64 2.45", "C77": "H83 1.09, H82 1.10, C75 1.50, W49 2.28, W61 2.51"}, "bader_charges_e": {"W49": 0.57, "W53": 0.59, "Ru73": 0.49, "C74": -0.02, "C75": -0.04, "C76": -0.43, "C77": -0.41}, "work_function_eV": 4.79, "dipole_e_Å": 0.19}], "vibrations_at_its_top": {"method": "r²SCAN+rVV10, harmonic, with imaginary wavenumbers written as negative", "moving_atoms": "C7H6O5Ru", "zero_point_energy_less_the_reactants_eV": -0.06, "wavenumbers_per_cm": [3232, 3207, 3124, 3115, 2899, 2748, 2097, 2047, 2033, 1505, 1498, 1392, 1306, 1296, 1251, 1114, 1039, 981, 948, 912, 847, 822, 782, 688, 562, 559, 551, 538, 529, 521, 497, 478, 451, 445, 427, 424, 419, 414, 400, 399, 383, 369, 360, 327, 262, 187, 164, 105, 102, 88, 73, 66, 61, 49, 36, 10, -50]}, "positions_Å": {"saddle 1": "W49 3.54 5.19 12.81; W53 6.40 5.15 12.70; W61 0.92 5.14 12.73; Ru73 4.35 6.26 16.91; C74 2.22 5.54 17.20; C75 2.82 4.97 16.05; C76 3.95 4.14 16.27; C77 2.48 5.65 14.74; H78 1.42 6.26 17.07; H79 2.19 4.98 18.13; H80 4.54 3.79 15.44; H81 3.97 3.53 17.16; H82 1.39 5.80 14.84; H83 2.82 6.71 14.86; C84 4.70 5.85 18.68; O85 4.92 5.62 19.78; C86 4.10 8.15 17.20; O87 3.95 9.27 17.41; C88 6.20 6.31 16.39; O89 7.31 6.27 16.14", "the settled product": "W49 3.55 5.26 12.73; W52 4.43 2.62 12.76; W53 6.38 5.10 12.67; W61 0.95 5.16 12.75; W64 1.82 2.55 12.74; Ru73 7.01 6.55 14.95; C74 4.17 4.54 16.33; C75 3.33 4.29 15.31; C76 3.23 2.92 14.72; C77 2.47 5.37 14.74; H78 4.24 5.52 16.77; H79 4.77 3.75 16.76; H80 2.24 2.50 14.96; H81 3.92 2.21 15.20; H82 1.41 5.15 14.96; H83 2.66 6.33 15.21; C84 6.07 7.74 16.13; O85 5.51 8.44 16.84; C86 8.62 7.10 15.71; O87 9.54 7.38 16.33; C88 7.20 4.91 15.97; O89 7.46 4.00 16.60"}, "notes_on_the_results": {"doubts": ["Ru73–C74 parted between intermediate 3 and the path's end, where no saddle was located, so the saddles given are those of other parts of the step.", "At saddle 1 none of the step's own bonds is clearly forming or breaking: each is either well beyond a bond's length or little changed by the unstable mode, in which H83 moves most. So it's either a very loose saddle or that of another motion on the way, such as a group's turning. Values that rest on it are this path's, and a better path may lie lower.", "At saddle 2 none of the step's own bonds is clearly forming or breaking: each is either well beyond a bond's length or little changed by the unstable mode, in which Ru73 moves most. So it's either a very loose saddle or that of another motion on the way, such as a group's turning. Values that rest on it are this path's, and a better path may lie lower.", "The single point of saddle 1 has a force of 0.10 eV/Å, where the run that made its structure had 0.01. That run had no spin, and the single point has moments."]}}, {"sort": "scission of its Ru–CO bond", "equation": "Ru(tmm)(CO)₃ → Ru(tmm)(CO)₂* + CO*", "reacting_bonds": {"where_the_path's_search_began": "with the molecule's Ru brought to a W atom bonded to two O and ten W, and its C to a W atom bonded to two O and ten W", "bonds_to_break": ["Ru73–C84"], "pairs_that_the_search_drew_together": ["Ru73–W61", "C84–W62"]}, "outcome": "One saddle was found on the path.", "doubts": ["Some of these results are doubtful; see the notes after them."], "values": [{"quantity": "barrier, from the bound molecule to the highest saddle", "eV": {"r²SCAN+rVV10": 0.25, "optB88-vdW": 0.15, "rev-vdW-DF2": 0.2, "RPBE": 0.18}, "agreement": "The slab's 3 methods with dispersion span 0.10 eV, or 40% of r²SCAN+rVV10's value."}, {"quantity": "energy of the highest saddle, from the reactants apart", "eV": {"r²SCAN+rVV10": -0.91, "optB88-vdW": -0.6, "rev-vdW-DF2": -0.57, "RPBE": 1.57}, "agreement": "The slab's 3 methods with dispersion agree on the sign, and span 0.34 eV, or 37% of r²SCAN+rVV10's value. RPBE, without dispersion, has the opposite sign to r²SCAN+rVV10."}, {"quantity": "reaction energy with all the products on the surface, from the reactants apart", "eV": {"r²SCAN+rVV10": -1.45, "optB88-vdW": -0.97, "rev-vdW-DF2": -1.03, "RPBE": 1.25}, "agreement": "The slab's 3 methods with dispersion agree on the sign, and span 0.48 eV, or 33% of r²SCAN+rVV10's value. RPBE, without dispersion, has the opposite sign to r²SCAN+rVV10."}], "notes": ["In the potential, 4 of the 9 paths that were found reached the product with no saddle."], "states": [{"state": "the saddle", "is": "a saddle", "energy_eV": -0.91, "lengths_Å": {"Ru73–C84": 1.95, "Ru73–W61": 3.33, "C84–W62": 3.21}, "imaginary_wavenumber_per_cm": 26, "bonded_neighbours_Å": {"W61": "O69 2.04, O72 2.11, 10 W at 2.65 to 3.19", "W62": "O70 2.04, O69 2.08, 10 W at 2.62 to 3.21", "Ru73": "C86 1.90, C84 1.95, C75 2.10, C88 2.20, C74 2.21, C77 2.25, C76 2.35, W49 3.11", "C84": "O85 1.15, Ru73 1.95"}, "bader_charges_e": {"W61": 0.73, "W62": 0.64, "Ru73": 0.74, "C84": 0.92, "sum over the atoms from the gas": -0.79}, "work_function_eV": 4.4, "dipole_e_Å": 0.44, "other_bonds_since_the_reactants": "W49–Ru73, W49–C88, W52–C88, W52–O89, W64–C88 and W64–O89 formed"}, {"state": "the path's end", "is": "a minimum", "energy_eV": -1.45, "lengths_Å": {"Ru73–C84": 3.06, "Ru73–W61": 3.0, "C84–W62": 2.62}, "bonded_neighbours_Å": {"W61": "O69 2.05, O72 2.12, 10 W at 2.64 to 3.26, Ru73 3.00", "W62": "O70 2.03, O69 2.07, C84 2.62, 10 W at 2.66 to 3.25", "Ru73": "C86 1.88, C88 1.98, C75 2.11, C77 2.20, C74 2.27, C76 2.33, W49 2.83, W61 3.00, W50 3.23", "C84": "O85 1.17, W50 2.00, W62 2.62, W51 2.66"}, "bader_charges_e": {"W61": 0.74, "W62": 0.71, "Ru73": 0.6, "C84": 0.56, "sum over the atoms from the gas": -1.21}, "work_function_eV": 4.69, "dipole_e_Å": 0.25, "other_bonds_since_the_reactants": "W49–Ru73, W49–C88, W50–Ru73, W50–C84, W51–C84, W52–C88, W52–O89, W64–C88 and 1 more formed"}], "notes_on_the_results": {"doubts": ["Another proposed path, which might be lower, came to nothing in DFT. It reacted in another way first.", "At the saddle none of the step's own bonds is clearly forming or breaking: each is either well beyond a bond's length or little changed by the unstable mode, in which O85 moves most. So it's either a very loose saddle or that of another motion on the way, such as a group's turning. Values that rest on it are this path's, and a better path may lie lower."]}}, {"sort": "scission of one of its C–H bonds on the face's metal atoms", "equation": "Ru(tmm)(CO)₃ → C₇H₅O₃Ru* + H*, by C–H scission, on the face's metal atoms", "reacting_bonds": {"where_the_path's_search_began": "at a C bonded to one C, two H and one Ru, with the molecule's H brought to a W atom bonded to one O and ten W, and its C to a W atom bonded to one O and ten W", "bonds_to_break": ["C77–H83"], "pairs_that_the_search_drew_together": ["H83–W50", "C77–W49"]}, "outcome": "Two saddles were found on the path.", "doubts": ["Some of these results are doubtful; see the notes after them."], "values": [{"quantity": "barrier, from the bound molecule to the highest saddle", "eV": {"r²SCAN+rVV10": 1.17, "optB88-vdW": 0.84, "rev-vdW-DF2": 0.99, "RPBE": 0.36}, "agreement": "The slab's 3 methods with dispersion span 0.33 eV, or 28% of r²SCAN+rVV10's value."}, {"quantity": "energy of the highest saddle, from the reactants apart", "eV": {"r²SCAN+rVV10": 0.01, "optB88-vdW": 0.09, "rev-vdW-DF2": 0.22, "RPBE": 1.75}, "agreement": "The slab's 3 methods with dispersion agree on the sign, and span 0.21 eV."}, {"quantity": "reaction energy with all the products on the surface, from the reactants apart", "eV": {"r²SCAN+rVV10": -1.25, "optB88-vdW": -0.92, "rev-vdW-DF2": -0.86, "RPBE": 1.03}, "agreement": "The slab's 3 methods with dispersion agree on the sign, and span 0.39 eV, or 31% of r²SCAN+rVV10's value. RPBE, without dispersion, has the opposite sign to r²SCAN+rVV10."}], "states": [{"state": "saddle 1", "is": "a saddle", "energy_eV": 0.01, "lengths_Å": {"C77–H83": 1.12, "H83–W50": 2.54, "C77–W49": 2.25}, "imaginary_wavenumber_per_cm": 44, "bonded_neighbours_Å": {"W49": "O65 2.09, C77 2.25, 10 W at 2.61 to 3.27", "W50": "O66 2.07, 10 W at 2.64 to 3.22", "C77": "H82 1.11, H83 1.12, C75 1.52, W49 2.25, W61 2.58", "H83": "C77 1.12"}, "bader_charges_e": {"W49": 0.65, "W50": 0.37, "C77": -0.41, "H83": 0.0, "sum over the atoms from the gas": -0.14}, "moments_muB": {"cell": 0.44, "W49": -0.01, "W50": 0.01, "C77": 0.01, "H83": 0.01}, "work_function_eV": 4.5, "dipole_e_Å": 0.38, "other_bonds_since_the_reactants": "W61–C77 formed, and Ru73–C77 parted"}, {"state": "the path's end", "is": "a minimum", "energy_eV": -1.25, "lengths_Å": {"C77–H83": 2.84, "H83–W50": 1.85, "C77–W49": 2.13}, "bonded_neighbours_Å": {"W49": "C77 2.13, O65 2.18, 10 W at 2.62 to 3.23", "W50": "H83 1.85, O66 2.14, C77 2.28, 10 W at 2.68 to 3.24", "C77": "H82 1.11, C75 1.50, W49 2.13, W50 2.28, W61 2.44", "H83": "W50 1.85, W51 2.01"}, "bader_charges_e": {"W49": 0.61, "W50": 0.76, "C77": -0.73, "H83": -0.43, "sum over the atoms from the gas": -0.56}, "work_function_eV": 4.15, "dipole_e_Å": 0.6, "other_bonds_since_the_reactants": "W50–C77, W51–H83, W61–C77, W61–H82 and O65–Ru73 formed, and Ru73–C77 parted"}], "notes_on_the_results": {"doubts": ["At saddle 1 none of the step's own bonds is clearly forming or breaking: each is either well beyond a bond's length or little changed by the unstable mode, in which H83 moves most. So it's either a very loose saddle or that of another motion on the way, such as a group's turning. Values that rest on it are this path's, and a better path may lie lower.", "The single point of saddle 1 has a force of 0.11 eV/Å, where the run that made its structure had 0.01. That run had no spin, and the single point has moments."]}}], "other_sorts_that_were_searched": [{"sort": "scission of one of its C–H bonds at the face's O", "equation": "Ru(tmm)(CO)₃ → C₇H₅O₃Ru* + H*, by C–H scission, with the H going to the face's O", "outcome": "The potential ranked it behind those above, so DFT didn't follow it."}], "rates": {"about": "Rates are by transition-state theory, from each named method's energies on r²SCAN+rVV10's structures, with a value for each temperature. The spread is the range of the methods' logarithms. rev-vdW-DF2 and optB88-vdW are close kin, so their agreement shows little. Gases are ideal, with their translation, rigid rotation, symmetry number and spin. Calculated vibrations are r²SCAN+rVV10's harmonic ones, of the whole molecule and of the surface's light atoms that it engages. A small imaginary one counts as real, and any under 50 cm⁻¹ is raised to that. Every site is taken to cover 0.2 nm², to match the calculated one, to ignore its neighbours and to trap each molecule that strikes it while it's empty. Desorption follows from that by detailed balance. “At once” marks a constant over kT/h, about 10¹³ s⁻¹, where this theory fails and no spread is given. A reaction's rate is how fast an unreacted site is converted for good, if that were its only reaction. A product can fall back until its by-product leaves, or until a further step uses it up, which is assumed to take a second. Only the time that a site spends unreacted is counted, so a rate can exceed that step's. An H atom that splits off an arriving molecule on a metal is assumed not to return. The rate includes the wait for a molecule, so it can't exceed the collisions, and methods that all reach that limit may still differ on the barrier. Tunnelling, other conformers and a weakly bound molecule's free gliding are left out, so the spread isn't the whole error. These are single steps on an ideal face, and not rates of growth.", "celsius": [150, 250, 350, 450], "gas_pressure_Pa": 10, "log10_collisions_with_a_site_per_second": [4.2, 4.2, 4.1, 4.1], "the_whole_molecule": {"vibrations": "calculated", "entropy_of_adsorption_J_per_mol_K_at_250_C_and_1_bar": -221, "desorption": {"log10_prefactor_per_second_at_250_C": 19.5, "arrhenius_activation_energy_eV_at_250_C": {"r²SCAN+rVV10": 1.13, "rev-vdW-DF2": 0.73, "optB88-vdW": 0.71}, "log10_rate_constant_per_second": {"r²SCAN+rVV10": [6.1, 8.7, 10.4, 11.6], "rev-vdW-DF2": [10.8, 12.5, "at once", "at once"], "optB88-vdW": [11.0, 12.6, "at once", "at once"], "spread": [4.9, 3.9, null, null]}}, "log10_share_of_sites_taken_if_it_did_not_react": {"r²SCAN+rVV10": [-1.9, -4.5, -6.2, -7.5], "rev-vdW-DF2": [-6.6, -8.3, -9.5, -10.3], "optB88-vdW": [-6.8, -8.5, -9.6, -10.4], "spread": [4.9, 4.0, 3.4, 2.9]}}, "reactions": [{"equation": "Ru(tmm)(CO)₃ → Ru(CO)₃* + tmm*", "vibrations": "calculated", "over_its_transition_state_from_the_bound_molecule": {"log10_prefactor_per_second_at_250_C": 14.7, "arrhenius_activation_energy_eV_at_250_C": {"r²SCAN+rVV10": 1.18, "rev-vdW-DF2": 1.0, "optB88-vdW": 0.85}, "log10_rate_constant_per_second": {"r²SCAN+rVV10": [0.6, 3.3, 5.1, 6.4], "rev-vdW-DF2": [2.8, 5.0, 6.6, 7.7], "optB88-vdW": [4.6, 6.5, 7.8, 8.7], "spread": [4.0, 3.2, 2.7, 2.3]}}, "log10_reverse_rate_constant_per_second": {"r²SCAN+rVV10": [-16.0, -10.3, -6.5, -3.7], "rev-vdW-DF2": [-12.5, -7.5, -4.1, -1.7], "optB88-vdW": [-11.2, -6.5, -3.3, -0.9], "spread": [4.8, 3.8, 3.2, 2.8]}, "log10_chance_that_a_colliding_molecule_reacts_before_it_leaves": {"r²SCAN+rVV10": [-5.5, -5.4, -5.3, -5.2], "rev-vdW-DF2": [-8.0, -7.4, -7.0, -6.7], "optB88-vdW": [-6.4, -6.2, -5.9, -5.8], "spread": [2.5, 2.0, 1.7, 1.5]}, "log10_rate_per_site_per_second_if_it_were_the_only_reaction": {"r²SCAN+rVV10": [-1.3, -1.2, -1.1, -1.1], "rev-vdW-DF2": [-3.8, -3.3, -2.9, -2.6], "optB88-vdW": [-2.2, -2.0, -1.8, -1.7], "spread": [2.5, 2.1, 1.8, 1.5]}}, {"equation": "Ru(tmm)(CO)₃ → Ru(tmm)(CO)₂* + CO*", "note": "By r²SCAN+rVV10 at 150 °C its product mostly falls back, so its rate rests on the assumed further step, and would be higher if that is quicker, as when its parts move apart on the metal or one of them desorbs.", "vibrations": "calculated", "over_its_transition_state_from_the_bound_molecule": {"log10_prefactor_per_second_at_250_C": 13.0, "arrhenius_activation_energy_eV_at_250_C": {"r²SCAN+rVV10": 0.28, "rev-vdW-DF2": 0.23, "optB88-vdW": 0.18}, "log10_rate_constant_per_second": {"r²SCAN+rVV10": [9.6, 10.2, 10.7, 11.0], "rev-vdW-DF2": [10.2, 10.7, 11.1, 11.3], "optB88-vdW": [10.8, 11.2, 11.5, 11.7], "spread": [1.2, 1.0, 0.8, 0.7]}}, "log10_reverse_rate_constant_per_second": {"r²SCAN+rVV10": [6.3, 7.6, 8.4, 9.0], "rev-vdW-DF2": [7.3, 8.4, 9.1, 9.6], "optB88-vdW": [8.3, 9.2, 9.8, 10.2], "spread": [2.0, 1.6, 1.4, 1.2]}, "log10_rate_of_first_reaching_its_product_per_site_per_second": {"r²SCAN+rVV10": [4.2, 4.2, 3.9, 3.4], "rev-vdW-DF2": [3.5, 2.4, 1.6, 1.1], "optB88-vdW": [3.8, 2.7, 1.9, 1.3], "spread": [0.7, 1.8, 2.3, 2.3]}, "log10_rate_per_site_per_second_if_it_were_the_only_reaction": {"r²SCAN+rVV10": [1.4, -1.8, -4.0, -5.5], "rev-vdW-DF2": [-3.7, -5.9, -7.5, -8.5], "optB88-vdW": [-4.3, -6.5, -7.9, -8.9], "spread": [5.7, 4.7, 3.9, 3.4]}}, {"equation": "Ru(tmm)(CO)₃ → C₇H₅O₃Ru* + H*, by C–H scission, on the face's metal atoms", "note": "By r²SCAN+rVV10 at 250 °C its H could return within a second, so its rate holds only if that H is carried off.", "vibrations": "calculated", "over_its_transition_state_from_the_bound_molecule": {"log10_prefactor_per_second_at_250_C": 14.7, "log10_rate_constant_per_second": {"r²SCAN+rVV10": [0.6, 3.3, 5.1, 6.4], "rev-vdW-DF2": [2.8, 5.0, 6.6, 7.7], "optB88-vdW": [4.5, 6.5, 7.8, 8.7], "spread": [3.9, 3.2, 2.7, 2.3]}}, "log10_rate_per_site_per_second_if_it_were_the_only_reaction": {"r²SCAN+rVV10": [-1.3, -1.2, -1.2, -1.1], "rev-vdW-DF2": [-3.8, -3.3, -2.9, -2.6], "optB88-vdW": [-2.2, -2.0, -1.8, -1.6], "spread": [2.5, 2.1, 1.7, 1.5]}}]}, "notes_on_the_results": {"doubts": ["The bound molecule has a bond far longer than in the gas (C–O, by 21%), so it's only loosely called whole.", "The lowest pose, at -1.60 eV in r²SCAN+rVV10, has one of the molecule's own bonds open. It isn't taken as the bound molecule, as a reaction's path opens such a bond on its way. That can be easy, and a molecule that settles in that pose is held more firmly, and may face higher barriers, than is given."]}, "run_times": ["placing of the adsorbate's starts, by geometry alone: 4 s on 4 vCPUs (AMD EPYC).", "relaxations with a learned potential, and not DFT, 2 runs (89 atoms): 2 to 20 s each on one shared H100.", "anneals by molecular dynamics, and relaxations with a learned potential, and not DFT, 4 runs (89 atoms): 25 to 58 s each on one shared H100.", "search for poses with the learned potential PET-MAD-S 1.6.0 and D3 (89 atoms): 921 s on 16 vCPUs (AMD EPYC).", "r²SCAN+rVV10 relaxation, with the learned potential PET-MAD choosing the steps, 15 runs (72 to 89 atoms): 157 to 751 s each on 16 vCPUs (AMD EPYC, Intel Xeon).", "r²SCAN+rVV10 single point, with a search for lower electronic states, 26 runs (72 to 89 atoms): 598 to 4,373 s each on 16 vCPUs (AMD EPYC, Intel Xeon).", "r²SCAN+rVV10 relaxation of a molecule in the DFT code, with the learned potential PET-MAD choosing the steps (17 atoms): 42 s on 8 vCPUs (AMD EPYC).", "r²SCAN+rVV10 single point of a molecule in the DFT code, with a search for lower electronic states (17 atoms): 45 s on 8 vCPUs (AMD EPYC).", "search for the step's paths with the learned potential PET-MAD and D3(BJ), 4 runs (89 atoms): 2,145 to 8,891 s each on 16 vCPUs (AMD EPYC, Intel Xeon).", "r²SCAN+rVV10 search for saddles and their ends in the DFT code, with the learned potential PET-MAD choosing the steps, 3 runs (89 atoms): 5,421 to 27,655 s each on 32 vCPUs (Intel Xeon).", "rev-vdW-DF2 single point of a molecule in the DFT code, with a search for lower electronic states (17 atoms): 36 s on 8 vCPUs (AMD EPYC).", "optB88-vdW single point of a molecule in the DFT code, with a search for lower electronic states (17 atoms): 38 s on 8 vCPUs (AMD EPYC).", "RPBE single point of a molecule in the DFT code, with a search for lower electronic states (17 atoms): 17 s on 8 vCPUs (AMD EPYC).", "rev-vdW-DF2 single point, with a search for lower electronic states, 3 runs (72 to 89 atoms): 310 to 1,304 s each on 16 vCPUs (AMD EPYC, Intel Xeon).", "optB88-vdW single point, with a search for lower electronic states, 3 runs (72 to 89 atoms): 376 to 1,030 s each on 16 vCPUs (AMD EPYC, Intel Xeon).", "RPBE single point, with a search for lower electronic states, 3 runs (72 to 89 atoms): 347 to 1,124 s each on 16 vCPUs (AMD EPYC, Intel Xeon).", "rev-vdW-DF2 single points on 3 structures in the DFT code, with a search for lower electronic states (89 atoms): 1,702 s on 16 vCPUs (AMD EPYC).", "optB88-vdW single points on 3 structures in the DFT code, with a search for lower electronic states (89 atoms): 4,435 s on 16 vCPUs (Intel Xeon).", "RPBE single points on 3 structures in the DFT code, with a search for lower electronic states (89 atoms): 1,628 s on 16 vCPUs (AMD EPYC).", "r²SCAN+rVV10 search for saddles and their ends in the DFT code, with the learned potential PET-MAD choosing the steps, 4 runs (89 atoms): 4,667 to 8,307 s each on 16 vCPUs (AMD EPYC, Intel Xeon).", "rev-vdW-DF2 single points on 5 structures in the DFT code, with a search for lower electronic states (89 atoms): 1,105 s on 32 vCPUs (AMD EPYC).", "optB88-vdW single points on 5 structures in the DFT code, with a search for lower electronic states (89 atoms): 1,590 s on 32 vCPUs (Intel Xeon).", "RPBE single points on 5 structures in the DFT code, with a search for lower electronic states (89 atoms): 3,910 s on 32 vCPUs (Intel Xeon).", "rev-vdW-DF2 single points on 7 structures in the DFT code, with a search for lower electronic states (89 atoms): 7,918 s on 32 vCPUs (Intel Xeon).", "optB88-vdW single points on 7 structures in the DFT code, with a search for lower electronic states (89 atoms): 3,416 s on 32 vCPUs (Intel Xeon).", "RPBE single points on 7 structures in the DFT code, with a search for lower electronic states (89 atoms): 1,560 s on 32 vCPUs (AMD EPYC).", "r²SCAN+rVV10 force constants by finite differences in the DFT code, 17 runs (72 to 89 atoms): 597 to 10,708 s each on 16 vCPUs (AMD EPYC, Intel Xeon).", "r²SCAN+rVV10 force constants by finite differences in the DFT code (17 atoms): 810 s on 8 vCPUs (AMD EPYC)."]}